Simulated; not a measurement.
{"material": "amorphous SiO₂/largely crystalline HfO₂ with an oxide layer of Pm, at 10.9×10¹⁴ cations/cm²", "family": "thinner and thicker dipole layers between amorphous silica and largely crystalline hafnia", "design": {"dopant": "Pm", "codopant": null, "share": 50, "cations": 12}, "added_cations_1e14_per_cm2": {"Pm": 10.88}, "method": "Learned potentials made this structure. NEP89 quenched the two films, and PET-MAD relaxed them, and then, with every mass set to 25 u, melted the middle of the stack at 5000 K, held it at 3200 K for 4.5 ps, cooled it to 1400 K in 9 ps and then to 100 K, and relaxed it. r²SCAN in our DFT code at 500 eV (PAW, Γ point, dipole correction) then relaxed it for up to 12 steps, towards 0.12 eV/Å. Atoms tagged 0 stayed where the potentials put them, and those tagged 2 moved as one body. The undoped stacks' and crystalline oxides' values were calculated beforehand in our DFT code, with the same PAW files. A threshold shift is the vacuum step of a blank, which is the same stack with a layer of HfO₂, less this stack's. The learned potential is poor for open 4f shells, so it melted La in place of Pm, and only the DFT relaxation tells the two apart. There Pm is trivalent, with its 4f electrons held in the core, so their levels are left out of the gap. The blank's layer has as many cations as this one. What HSE06 adds to the blank is taken from a blank with eight. No cell was tested for whether bonds still join the silica to the hafnia.", "check_against_measurements": "At this dose the method failed its check. With La, Al and Y, mean shifts from the blank were 0.37 V off, where predicting no shift gives 0.29, though the three came out in the measured order. From the stack with no layer, which wasn't the check's zero, they were 0.20 V off. The measured values were interpolated or scaled from other doses, and the other elements and quantities are unchecked at this one. No measured shift was compared for Pm.", "limits": "There is no silicon channel, gate metal or fixed charge, and the layer was put at the interface by hand. The potentials have no explicit long-range electrostatics. PET-MAD's energies favour large dipoles more than r²SCAN's do, so it probably exaggerates differences between layers. The slab's free faces can set its gap. The melt's height is fixed by an assumed volume for each oxide, which the added thickness mostly repeats.", "note": "This is one small glass. Its step scatters from glass to glass by 0.6 to 1.2 V, depending on the layer, so only the mean of many is a prediction. A state's shares are as our DFT code divides it among the atoms, and another division would give other shares.", "caution": "Some of these results are doubtful; see the notes after them.", "zero_of_the_shifts": "The blank only adds HfO₂ to HfO₂, which should shift nothing, yet its vacuum step lies 0.41 ± 0.05 V from that of the stack with no layer, for an unknown cause. So the zero of these shifts is unsure by about that much, and those from the blank were mostly more negative than the measured ones.", "threshold_shift_of_all_cells_V": {"mean": -0.833, "standard_error": 0.078, "cells": 128, "mean_from_the_stack_with_no_layer": -0.423}, "r2SCAN": {"vacuum_step_hafnia_less_silica_eV": -0.688, "slab_gap_eV": 3.824, "highest_filled_state_shares": {"Si": 0.0, "O": 0.95, "Hf": 0.04, "Pm": 0.01}, "lowest_empty_state_shares": {"Si": 0.01, "O": 0.46, "Hf": 0.08, "Pm": 0.45}, "threshold_shift_V": -1.109, "largest_force_left_eV_per_angstrom": 0.293, "dopants": {"Pm": {"effective_coordination_number": 5.65, "oxygen_bond_angstrom": 2.405, "share_of_its_oxygens_on_Si": 0.34, "share_of_its_oxygens_on_Hf": 0.55}}, "Si_O_Si_bridges": 44, "oxygens_on_one_Si": 10, "O_O_bonds": 0}, "structure_from_the_learned_potentials": {"cell_angstrom": [10.5, 10.5, 31.0], "elements": "Si O Si O O O O Si Si Si O Si Si O O O O O Si O O O Si Si O O Si O O Si Si O Si O O O O O Si O O Si O O O O O Si Si O O O O Si Si O O O O O O Si Si O O O O Si O Si O O O Hf Hf O Hf Hf O Hf Hf O O O O O O O O O Hf Hf Hf O O O O O O O Hf Hf Hf Hf O O O O Hf O O O Hf O O Hf O O O O O Hf O O O O O Hf O O O O Hf O Hf Hf Hf Hf O O O O O Hf O O Pm Pm Pm O O Pm O O O O Pm O Pm O O Pm O O Pm Pm O O Pm O Pm O Pm O", "tags": "111110010000110110011101010101100001001110000101001011000001110010111011222111211211211111222111121211121212111112122212112122121112111112111221111111111111111111111111111111", "positions_angstrom": [[6.787, 6.697, 9.934], [2.841, 6.416, 13.451], [1.143, 4.268, 10.63], [6.15, 4.92, 13.677], [7.083, 0.716, 9.414], [4.228, 0.771, 5.996], [3.615, 0.023, 8.35], [10.072, 6.821, 10.05], [8.544, 1.323, 6.112], [1.654, 8.799, 6.616], [7.317, 7.693, 6.093], [6.32, 3.353, 6.148], [7.434, 5.354, 12.763], [7.832, 3.275, 9.728], [10.498, 6.438, 8.537], [6.407, 8.257, 10.447], [8.511, 6.919, 10.291], [3.289, 8.769, 6.447], [4.272, 9.977, 6.965], [5.062, 6.23, 9.666], [8.433, 1.646, 11.759], [8.458, 6.195, 13.734], [1.027, 1.058, 5.827], [6.616, 2.288, 9.207], [3.034, 5.487, 8.013], [5.568, 2.395, 10.5], [7.544, 6.204, 6.736], [8.725, 7.601, 16.678], [8.376, 9.32, 7.976], [5.262, 1.529, 11.911], [8.762, 3.115, 11.058], [3.107, 3.1, 7.122], [0.102, 6.146, 6.957], [7.594, 2.522, 5.563], [7.888, 10.376, 5.696], [8.215, 9.549, 11.972], [9.104, 5.886, 6.428], [1.35, 9.315, 8.158], [1.878, 8.78, 10.419], [9.643, 0.125, 10.022], [10.374, 0.281, 12.743], [2.081, 4.222, 7.657], [1.308, 1.248, 7.433], [0.946, 4.78, 6.65], [2.177, 1.953, 5.049], [1.749, 3.828, 12.13], [8.712, 1.345, 7.756], [6.615, 9.082, 11.81], [7.343, 9.203, 6.696], [6.665, 4.953, 6.155], [5.687, 10.449, 11.845], [1.139, 9.95, 5.569], [2.878, 7.784, 9.568], [3.479, 6.265, 9.382], [8.544, 0.18, 8.88], [5.803, 9.532, 7.088], [6.145, 2.661, 7.626], [0.892, 7.412, 6.308], [7.179, 6.339, 8.314], [10.314, 3.153, 10.763], [1.442, 3.743, 9.083], [9.275, 0.231, 11.602], [2.012, 0.276, 8.544], [4.918, 3.121, 5.311], [2.728, 5.342, 10.527], [10.025, 1.533, 5.467], [0.69, 7.769, 13.79], [2.252, 7.973, 13.36], [6.677, 5.765, 11.377], [3.613, 2.255, 5.822], [0.219, 5.624, 10.989], [0.363, 8.181, 10.483], [2.035, 9.633, 24.102], [9.041, 7.961, 25.232], [0.302, 5.525, 23.624], [0.266, 6.185, 21.691], [9.054, 2.6, 23.05], [1.152, 10.327, 16.749], [9.05, 4.535, 24.13], [3.585, 4.506, 20.381], [5.604, 7.751, 21.336], [7.292, 6.716, 25.36], [3.648, 3.727, 18.513], [7.43, 1.07, 22.805], [5.539, 1.569, 24.807], [6.205, 6.957, 19.506], [3.944, 6.156, 21.594], [0.26, 3.094, 14.594], [1.961, 0.497, 20.864], [2.261, 1.179, 15.86], [3.782, 0.234, 24.639], [7.283, 0.233, 24.651], [5.538, 7.97, 25.226], [3.65, 8.693, 21.377], [3.877, 3.658, 22.421], [1.524, 5.583, 16.109], [0.301, 1.297, 22.899], [3.794, 9.156, 25.942], [8.717, 9.276, 19.891], [9.042, 1.565, 24.823], [0.229, 10.287, 20.337], [5.394, 3.348, 15.087], [3.926, 0.195, 20.843], [3.802, 5.528, 23.622], [5.091, 5.084, 16.133], [2.041, 1.569, 24.805], [7.283, 6.217, 21.708], [2.03, 7.062, 23.426], [7.358, 5.168, 19.874], [3.694, 1.13, 22.788], [7.292, 8.827, 21.922], [5.582, 1.5, 21.136], [1.98, 2.578, 22.952], [5.552, 4.542, 24.119], [9.182, 1.193, 20.727], [0.281, 0.231, 24.65], [5.532, 7.062, 23.42], [3.791, 6.714, 25.363], [7.29, 3.576, 22.619], [0.287, 9.151, 25.951], [7.644, 4.44, 18.048], [7.331, 0.226, 20.884], [7.281, 9.154, 25.951], [1.98, 3.372, 20.839], [2.051, 4.539, 24.121], [0.292, 6.71, 25.369], [5.172, 2.131, 16.643], [7.307, 5.526, 23.622], [1.146, 8.483, 19.567], [7.03, 1.122, 18.882], [10.16, 10.457, 15.549], [5.54, 9.634, 24.09], [5.27, 2.306, 18.647], [0.184, 8.784, 21.814], [0.351, 4.534, 20.42], [8.98, 7.721, 21.388], [5.574, 2.597, 22.985], [2.038, 7.965, 25.231], [5.693, 9.528, 20.155], [9.108, 6.485, 19.71], [0.214, 3.721, 22.474], [9.044, 7.058, 23.424], [9.035, 9.629, 24.105], [1.898, 7.576, 21.228], [3.699, 1.764, 12.113], [8.394, 4.063, 12.341], [6.982, 8.817, 18.111], [3.522, 6.96, 15.972], [9.022, 8.702, 14.426], [2.439, 8.734, 11.949], [5.933, 2.07, 13.339], [0.286, 6.917, 17.913], [7.496, 3.4, 15.483], [7.496, 10.41, 15.043], [3.963, 0.946, 18.995], [6.347, 8.387, 13.24], [0.54, 5.265, 13.783], [2.009, 5.894, 19.852], [4.079, 4.645, 12.264], [5.506, 8.319, 16.398], [0.284, 0.606, 18.387], [9.016, 2.413, 18.531], [8.911, 3.866, 20.416], [5.634, 4.012, 20.062], [7.321, 5.677, 16.093], [5.332, 9.962, 14.688], [1.876, 10.457, 10.157], [0.338, 4.035, 18.443], [8.647, 1.855, 14.378], [3.188, 8.786, 14.417], [1.83, 1.679, 13.443], [3.495, 3.5, 14.4], [2.146, 3.42, 16.793], [1.729, 8.426, 16.854]]}, "structure_after_r2SCAN": {"cell_angstrom": [10.5, 10.5, 31.0], "elements": "Si O Si O O O O Si Si Si O Si Si O O O O O Si O O O Si Si O O Si O O Si Si O Si O O O O O Si O O Si O O O O O Si Si O O O O Si Si O O O O O O Si Si O O O O Si O Si O O O Hf Hf O Hf Hf O Hf Hf O O O O O O O O O Hf Hf Hf O O O O O O O Hf Hf Hf Hf O O O O Hf O O O Hf O O Hf O O O O O Hf O O O O O Hf O O O O Hf O Hf Hf Hf Hf O O O O O Hf O O Pm Pm Pm O O Pm O O O O Pm O Pm O O Pm O O Pm Pm O O Pm O Pm O Pm O", "tags": "111110010000110110011101010101100001001110000101001011000001110010111011222111211211211111222111121211121212111112122212112122121112111112111221111111111111111111111111111111", "positions_angstrom": [[6.747, 6.724, 9.886], [2.789, 6.352, 13.352], [1.135, 4.288, 10.592], [6.071, 4.878, 13.517], [7.088, 0.704, 9.417], [4.228, 0.771, 5.996], [3.615, 0.023, 8.35], [10.04, 6.834, 10.037], [8.544, 1.323, 6.112], [1.654, 8.799, 6.616], [7.317, 7.693, 6.093], [6.32, 3.353, 6.148], [7.363, 5.337, 12.625], [7.83, 3.25, 9.686], [10.498, 6.438, 8.537], [6.405, 8.301, 10.344], [8.488, 6.924, 10.306], [3.289, 8.769, 6.447], [4.272, 9.977, 6.965], [5.045, 6.323, 9.56], [8.44, 1.666, 11.762], [8.38, 6.182, 13.613], [1.027, 1.058, 5.827], [6.61, 2.272, 9.179], [3.034, 5.487, 8.013], [5.512, 2.386, 10.398], [7.544, 6.204, 6.736], [8.679, 7.472, 16.286], [8.376, 9.32, 7.976], [5.134, 1.502, 11.763], [8.759, 3.115, 11.01], [3.107, 3.1, 7.122], [0.102, 6.146, 6.957], [7.594, 2.522, 5.563], [7.888, 10.376, 5.696], [8.168, 9.602, 11.912], [9.104, 5.886, 6.428], [1.35, 9.315, 8.158], [1.833, 8.778, 10.352], [9.668, 0.162, 9.994], [10.371, 0.279, 12.686], [2.081, 4.222, 7.657], [1.308, 1.248, 7.433], [0.946, 4.78, 6.65], [2.177, 1.953, 5.049], [1.695, 3.85, 12.106], [8.712, 1.345, 7.756], [6.566, 9.112, 11.713], [7.343, 9.203, 6.696], [6.665, 4.953, 6.155], [5.565, 10.421, 11.724], [1.139, 9.95, 5.569], [2.816, 7.77, 9.512], [3.466, 6.276, 9.369], [8.544, 0.18, 8.88], [5.803, 9.532, 7.088], [6.145, 2.661, 7.626], [0.892, 7.412, 6.308], [7.179, 6.339, 8.314], [10.312, 3.161, 10.72], [1.439, 3.731, 9.067], [9.266, 0.248, 11.556], [2.012, 0.276, 8.544], [4.918, 3.121, 5.311], [2.736, 5.326, 10.509], [10.025, 1.533, 5.467], [0.621, 7.705, 13.63], [2.201, 7.92, 13.252], [6.598, 5.759, 11.265], [3.613, 2.255, 5.822], [0.216, 5.646, 10.976], [0.307, 8.213, 10.438], [1.983, 9.252, 23.435], [8.989, 7.581, 24.565], [0.25, 5.144, 22.957], [0.28, 5.872, 21.082], [8.967, 2.233, 22.337], [1.183, 10.208, 16.482], [8.998, 4.155, 23.463], [3.515, 4.208, 19.688], [5.602, 7.406, 20.666], [7.239, 6.336, 24.693], [3.55, 3.229, 17.917], [7.25, 0.722, 22.154], [5.487, 1.189, 24.14], [6.299, 6.686, 18.835], [3.896, 5.834, 20.915], [0.171, 3.024, 14.418], [1.972, 0.491, 20.429], [2.171, 1.082, 15.466], [3.73, -0.147, 23.972], [7.231, -0.147, 23.984], [5.486, 7.589, 24.559], [3.626, 8.377, 20.782], [3.822, 3.28, 21.705], [1.401, 5.525, 15.782], [0.202, 0.77, 22.156], [3.741, 8.775, 25.275], [8.754, 9.045, 19.371], [8.989, 1.185, 24.156], [0.195, 10.137, 20.048], [5.362, 3.209, 14.892], [3.876, -0.17, 20.205], [3.75, 5.148, 22.956], [5.053, 4.973, 15.94], [1.988, 1.189, 24.138], [7.249, 5.894, 21.066], [1.978, 6.682, 22.759], [7.289, 4.856, 19.251], [3.767, 0.754, 22.148], [7.25, 8.486, 21.306], [5.474, 1.203, 20.35], [1.938, 2.104, 22.116], [5.5, 4.162, 23.452], [9.043, 1.001, 20.264], [0.228, -0.149, 23.982], [5.48, 6.681, 22.753], [3.739, 6.334, 24.696], [7.215, 3.215, 21.946], [0.235, 8.771, 25.284], [7.8, 4.225, 17.488], [7.263, -0.132, 20.277], [7.229, 8.774, 25.284], [1.89, 3.188, 20.187], [1.998, 4.159, 23.454], [0.24, 6.33, 24.702], [5.237, 1.666, 16.135], [7.254, 5.145, 22.955], [1.176, 8.37, 19.102], [7.034, 0.713, 18.255], [10.096, 10.316, 15.399], [5.488, 9.254, 23.423], [5.165, 1.862, 18.136], [0.152, 8.473, 21.302], [0.224, 4.3, 19.754], [8.98, 7.413, 20.775], [5.502, 2.233, 22.35], [1.985, 7.584, 24.564], [5.665, 9.188, 19.53], [9.238, 6.149, 19.146], [0.16, 3.281, 21.828], [8.992, 6.678, 22.757], [8.983, 9.248, 23.438], [1.891, 7.253, 20.621], [3.578, 1.796, 11.915], [8.376, 4.104, 12.23], [7.059, 8.776, 17.488], [3.519, 6.866, 15.704], [8.936, 8.607, 14.214], [2.414, 8.699, 11.863], [5.814, 2.012, 13.17], [0.273, 6.836, 17.418], [7.435, 3.274, 15.14], [7.47, 10.251, 15.029], [3.848, 0.448, 18.324], [6.337, 8.397, 13.13], [0.458, 5.257, 13.612], [1.951, 5.662, 19.115], [3.954, 4.566, 12.267], [5.43, 8.2, 16.059], [0.262, 0.489, 18.101], [8.97, 2.098, 18.111], [8.836, 3.569, 19.875], [5.587, 3.709, 19.362], [7.234, 5.557, 15.766], [5.284, 9.915, 14.553], [1.851, 10.468, 10.143], [0.225, 3.644, 17.854], [8.66, 1.692, 14.278], [3.195, 8.713, 14.268], [1.734, 1.701, 13.232], [3.412, 3.431, 14.241], [1.92, 3.314, 16.306], [1.756, 8.305, 16.508]]}, "notes_on_the_results": {"known_limit": "Where our DFT code holds a lanthanide's 4f shell in the core, it uses pslibrary's PAW files with an added f projector. That projector was set by agreement with VASP, so a repeat in VASP isn't wholly independent. "}, "run_times": ["melt and quench of 2 cells with the learned potential PET-MAD, 64 runs (174 atoms): 4,081 to 6,000 s each on 4 vCPUs (AMD EPYC).", "r²SCAN relaxation in our DFT code, 128 runs (174 atoms): 169 to 997 s each on 16 vCPUs (AMD EPYC, Intel Xeon).", "HSE06 single point in our DFT code, 4 runs (174 atoms): 548 to 1,548 s each on 16 vCPUs (AMD EPYC, Intel Xeon)."]}